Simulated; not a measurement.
{"formula": "Zr2O(PO4)2", "space_group": "C2/m", "property": "elastic stiffness", "method": {"name": "r²SCAN, from the stresses under strains of about 1% with the atoms relaxed, at 0 K", "program": "dft", "known_error": "In our tests of r²SCAN on semiconductors and insulators without moments, the bulk modulus was typically 6% from the measured one (167 crystals), and the shear modulus 4%, mostly too high (57)."}, "notes": ["The constants are the independent ones, in Voigt's notation, with x along a and y in the plane of a and b.", "The first three moduli are a polycrystal's, as Hill's means of Reuss's and Voigt's bounds, and they give the sound speeds and the Debye temperature. The hydrostatic bulk modulus is a single crystal's, in the limit of zero pressure. The minimum conductivity is Cahill's estimate of what vibrations alone would carry in the same solid fully disordered, at high temperature, and isn't the crystal's.", "An elastically stable crystal can still have unstable vibrations.", "The remaining notes are on the crystal's structure and ground state.", "The gap in r²SCAN is typically 20 to 30% too narrow, by our tests."], "caution": "Some of these results are doubtful; see the notes after them.", "values": {"bulk_modulus_GPa": 86.6, "shear_modulus_GPa": 49.6, "young_modulus_GPa": 125, "poisson_ratio": 0.26, "elastically_stable": true, "elastic_constants_GPa": {"C11": 129, "C12": 77.0, "C13": 24.2, "C22": 389, "C23": 57.9, "C33": 138, "C44": 31.0, "C55": 58.4, "C66": 32.8, "C15": 19.9, "C25": -9.1, "C35": 36.8, "C46": 1.5}, "density_g_per_cm3": 3.72, "hydrostatic_bulk_modulus_GPa": 64.9, "bulk_modulus_bounds_GPa": [64.9, 108], "shear_modulus_bounds_GPa": [41.7, 57.6], "universal_anisotropy_index": 2.6, "bulk_over_shear_modulus": 1.74, "young_moduli_along_x_y_z_GPa": [106, 308, 105], "linear_compressibilities_along_x_y_z_per_TPa": [7.61, -0.32, 8.1], "longitudinal_sound_speed_km_per_s": 6.41, "transverse_sound_speed_km_per_s": 3.65, "mean_sound_speed_km_per_s": 4.06, "debye_temperature_K": 510, "minimum_lattice_thermal_conductivity_W_per_m_K": 1.4}, "structure": {"cell": {"a": 13.786, "b": 6.624, "c": 10.148, "beta": 131.63}, "sites": [["Zr", "4i", 0.0569, 0, 0.4021], ["Zr", "4i", 0.3157, 0, 0.8643], ["P", "4i", 0.1702, 0, 0.0422], ["P", "4i", 0.4072, 0, 0.6648], ["O", "4i", 0.0341, 0, 0.8576], ["O", "4i", 0.1138, 0, 0.656], ["O", "4i", 0.2673, 0, 0.5972], ["O", "4i", 0.2727, 0, 0.0243], ["O", "4i", 0.4842, 0, 0.8661], ["O", "8j", 0.0701, 0.3116, 0.3953], ["O", "8j", 0.1851, 0.1892, 0.1409]], "relaxed_in": "r²SCAN", "starting_structure": "a calculated one from the Materials Project"}, "ground_state": {"method": "r²SCAN", "program": "dft", "energy_above_hull_meV_per_atom": 0, "magnetic_order": "none"}, "notes_on_the_results": {"notes": ["The crystal is so anisotropic that its polycrystal's moduli are only a rough guide."]}, "run_times": {"this_property": ["r²SCAN relaxation in a fixed cell for the elastic constants, 9 runs (26 atoms, 60 k-points): from 12 s (3 steps) to 33 s (6 steps) on 16 vCPUs (AMD EPYC), summing to 3.7 min."]}}